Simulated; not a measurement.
{"formula": "Ba2PtAgN", "space_group": "P4/mmm", "property": "relaxed structure and formation energy", "method": {"name": "r²SCAN+rVV10", "program": "dft"}, "notes": ["A learned potential took the relaxation's first steps, and DFT finished it. No distortion of lower symmetry was looked for, except any that an order of spins or orbitals brings, so the crystal may be unstable against one.", "The values with spin–orbit coupling rest on a further run, with no atom moved. All the others leave it out.", "The hull is built from a list of measured and predicted phases of these elements, in the same method. Most of those were relaxed by a learned potential and then loosely by DFT, which in a few left the potential's cell as it was.", "In our tests the cohesive energies of 22 transition metals missed by 0.4 eV per atom on average, and a compound carries its elements' errors in proportion.", "The states at the Fermi level are averaged over about 0.1 eV.", "The formation energy is relative to bcc Ba, fcc Pt, fcc Ag and N₂ molecules.", "Our list of phases has no other structure of this formula, so none was compared."], "structure": {"cell": {"a": 5.75, "c": 3.829}, "sites": [["Ba", "2e", 0, 0.5, 0.5], ["Pt", "1a", 0, 0, 0], ["Ag", "1c", 0.5, 0.5, 0], ["N", "1b", 0, 0, 0.5]], "relaxed_in": "r²SCAN+rVV10", "before_relaxation": {"source": "a calculated one from the Alexandria database", "space_group": "P4/mmm", "cell": {"a": 5.872, "c": 3.873}, "sites": [["Ba", "2e", 0, 0.5, 0.5], ["Pt", "1a", 0, 0, 0], ["Ag", "1c", 0.5, 0.5, 0], ["N", "1b", 0, 0, 0.5]]}}, "values": {"formation_energy_eV_per_atom": -0.575, "energy_above_hull_meV_per_atom": 71, "cohesive_energy_eV_per_atom": 4.28, "band_gap_eV": 0.0, "states_at_fermi_level_per_eV_per_atom": 0.36, "unenhanced_sommerfeld_coefficient_mJ_per_K2_per_mol_of_atoms": 0.84, "density_g_per_cm3": 7.76, "volume_Å3_per_atom": 25.32, "magnetic_order": "none", "formation_energy_with_spin_orbit_eV_per_atom": -0.568, "band_gap_with_spin_orbit_eV": 0.0, "states_at_fermi_level_with_spin_orbit_per_eV_per_atom": 0.38, "dimensions_of_bonding": 3, "is_polar": false, "nearest_neighbours_Å": {"Pt–N": 1.91, "Ba–N": 2.87, "Ba–Ag": 3.45}, "neighbours": {"Ba": "2 N at 2.87 Å (180° apart), 4 Pt at 3.45 Å and 4 Ag at 3.45 Å", "Pt": "2 N at 1.91 Å (180° apart) and 8 Ba at 3.45 Å", "Ag": "8 Ba at 3.45 Å", "N": "2 Pt at 1.91 Å (180° apart) and 4 Ba at 2.87 Å [NPt₂Ba₄ octahedron]"}, "shortest_distances_of_other_pairs_Å": {"Ba–Ba": 3.83, "Pt–Pt": 3.83, "Ag–Ag": 3.83}, "lowest_mixture_of_other_formulas": [{"formula": "BaPt", "space_group": "P6_3/mmc", "share_of_atoms": 0.4, "formation_energy_eV_per_atom": -0.852, "structure_is_from": "the Materials Project"}, {"formula": "BaAg2", "space_group": "Imma", "share_of_atoms": 0.3, "formation_energy_eV_per_atom": -0.259, "structure_is_from": "the Materials Project"}, {"formula": "BaN2", "space_group": "C2/c", "share_of_atoms": 0.3, "formation_energy_eV_per_atom": -0.758, "structure_is_from": "the Materials Project"}], "energy_above_that_mixture_meV_per_atom": 71}, "notes_on_the_results": {"notes": ["No lower state came from starting with parallel spins."], "on_the_method": {"known_error": "On compounds with a large volume per atom in our tests, it missed measured formation enthalpies by 0.06 eV per atom and volumes by 1.7% on average. Its competing phases and elements may have used any of our builds. Put on one zero, their energies agreed within 0.13 meV per atom in nine of ten, but about one magnetic run in fifty ended in another state."}}, "run_times": {"relaxation_and_ground_state": ["The learned potential PET-MAD, first guess at the structure, which DFT may not use (5 atoms): 9 s on 4 vCPUs (Intel Xeon).", "r²SCAN+rVV10 single point, 5 runs (5 atoms): from 8 s (250 k-points, spin-polarised, light settings) to 15 s (648 k-points) on 4 vCPUs (Intel Xeon), summing to 59 s.", "r²SCAN+rVV10 relaxation (5 atoms, 300 k-points, 5 steps): 10 s on 4 vCPUs (Intel Xeon).", "r²SCAN+rVV10 relaxation (5 atoms, 648 k-points, 4 steps): 6 s on 16 vCPUs (Intel Xeon).", "r²SCAN+rVV10 single point with band energies (5 atoms, 350 k-points, bands at 165 k-points): 18 s on 4 vCPUs (Intel Xeon).", "r²SCAN+rVV10 single point with density of states (5 atoms, 200 k-points, 1,600-point k-mesh for the density of states): 14 s on 4 vCPUs (Intel Xeon).", "r²SCAN+rVV10+SOC single point with density of states (5 atoms, 200 k-points, 1,600-point k-mesh for the density of states): 13 s on 16 vCPUs (Intel Xeon).", "Together these used 12 vCPU-minutes."]}}